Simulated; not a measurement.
{"formula": "LaCo2Zn5", "space_group": "Immm", "property": "altermagnetism and spin splitting", "method": {"name": "r²SCAN", "program": "dft", "known_error": "Its classing of a given order agreed with a second analysis for all 137 antiferromagnets in our tests, so it is as sure as the calculated order and structure."}, "notes": ["The remaining notes are on the crystal's structure and ground state.", "r²SCAN puts the magnetic metals Cr, Fe and Co too low in energy beside many of their compounds, so one that has been made can seem unstable, most of all where that element is among its competing phases.", "r²SCAN can give a metal moments that are too large, or that the real one lacks, and can choose the wrong order."], "values": {"is_altermagnet": false, "largest_spin_moment_within_a_sphere_μB": 1.43}, "structure": {"cell": {"a": 3.872, "b": 7.279, "c": 9.419}, "sites": [["La", "2a", 0, 0, 0], ["Co", "4j", 0.5, 0, 0.246], ["Zn", "2d", 0.5, 0, 0.5], ["Zn", "8l", 0, 0.1821, 0.3413]], "relaxed_in": "r²SCAN", "starting_structure": "a calculated one from the Alexandria database"}, "ground_state": {"method": "r²SCAN", "program": "dft", "energy_above_hull_meV_per_atom": 158, "magnetic_order": "antiferromagnetic"}, "notes_on_the_results": {"notes": ["In the calculated order, spins are parallel out to 3.87 Å, and opposed in all of the Co–Co pairs at 4.12 Å and in all at 4.63 Å. The real crystal's pattern can be another.", "It isn't an altermagnet, since an inversion takes one spin's atoms to the other's, which makes the two spins' bands the same at every k-point. None of the orders that were searched is one."]}}